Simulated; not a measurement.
{"formula": "CsTl2SeF", "space_group": "P2_1/m", "property": "effective masses", "method": {"name": "r²SCAN+rVV10 without spin–orbit coupling or phonons, as the bare bands' conductivity masses, averaged over each edge's carriers at 300 K", "program": "The DFT code and BoltzTraP2 26.3.1", "known_error": "In our tests against HSE06 with spin–orbit coupling, r²SCAN's mean masses were 8% off for the electrons of 12 semiconductors and 13% off for the holes of nine, which were mostly too light."}, "notes": ["A carrier's mass is the harmonic mean over directions.", "The distance to the next band is the least at one k-point, among the states within 0.1 eV of the edge.", "Spin–orbit coupling on its heavy atoms can change the masses markedly.", "Coordinates of k are in the reciprocal axes of the conventional cell.", "The remaining notes are on the crystal's structure and ground state.", "Without spin–orbit coupling, the gap in r²SCAN+rVV10 of a halide of Tl or Pb is typically about 10% too narrow.", "With spin–orbit coupling a gap in r²SCAN+rVV10 is usually too narrow, so it needn't be nearer the real one than the gap without."], "caution": "The crystal's structure or ground state is in some doubt; see the notes after the results.", "values": {"electron_mass_mₑ": 0.3, "electron_masses_by_direction_mₑ": {"along b": 0.2, "at 2° from a": 0.22, "at 2° from the normal to the ab plane": 1.3}, "electron_density_of_states_mass_mₑ": 0.59, "effective_density_of_conduction_states_at_300_K_per_cm3": 1.1e+19, "conduction_bottom_at": "near k = (0.17, 0, −0.31)", "distance_to_the_next_conduction_band_eV": 0.74, "hole_mass_mₑ": 0.49, "hole_masses_by_direction_mₑ": {"along b": 0.29, "along a": 0.38, "normal to the ab plane": 11}, "hole_density_of_states_mass_mₑ": 1.3, "effective_density_of_valence_states_at_300_K_per_cm3": 3.8e+19, "valence_top_at": "near k = (0.17, 0, −0.31)", "distance_to_the_next_valence_band_eV": 0.22}, "structure": {"cell": {"a": 7.686, "b": 4.499, "c": 9.057, "beta": 98.39}, "sites": [["Cs", "2e", 0.2327, 0.25, 0.4622], ["Tl", "2e", 0.1219, 0.25, 0.8909], ["Tl", "2e", 0.6261, 0.25, 0.8628], ["Se", "2e", 0.6388, 0.25, 0.2011], ["F", "2e", 0.9659, 0.25, 0.6488]], "relaxed_in": "r²SCAN+rVV10", "starting_structure": "a calculated one from the Alexandria database"}, "ground_state": {"method": "r²SCAN+rVV10", "program": "dft", "energy_above_hull_meV_per_atom": 55, "magnetic_order": "none"}, "notes_on_the_results": {"notes": ["The remaining notes are on the crystal's structure and ground state.", "The crystal's strongest bonds, judged by their lengths, formed layers before its relaxation, and now form a three-dimensional network."]}, "run_times": {"this_property": ["r²SCAN+rVV10 single point with band energies, 6 runs (10 atoms, 32 k-points): from 6 s (bands at 256 k-points) to 24 s (bands at 320 k-points) on 16 vCPUs, summing to 92 s.", "r²SCAN+rVV10 single point with band energies (10 atoms, 32 k-points, bands at 2 k-points): 22 s on 4 vCPUs (Intel Xeon).", "BoltzTraP2, band interpolation and Boltzmann transport (10 atoms, 4 bands, 790 irreducible k-points): 27 s on 4 vCPUs (AMD EPYC).", "Together these used 28 vCPU-minutes."]}}